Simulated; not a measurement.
{"formula": "Cu2SiTe3", "space_group": "Cc", "property": "spin–orbit splittings at the band edges", "method": {"name": "r²SCAN with spin–orbit coupling", "program": "dft", "known_error": "In our tests on 11 semiconductors with no atom heavier than tellurium, r²SCAN's split-off energies were typically 5% under the measured ones (in Carrier and Wei, arXiv:cond-mat/0403409), while its gaps are usually too narrow, and its spin splittings have had only one test against measurement (Sakano et al., arXiv:1205.3005)."}, "notes": ["The bands, and so the gap, were made self-consistent with spin–orbit coupling, with no atom moved.", "Coordinates of k are in the reciprocal axes of the conventional cell.", "The remaining notes are on the crystal's structure and ground state.", "The ground state's two gaps alone don't show whether spin–orbit coupling has inverted the bands.", "r²SCAN+rVV10 puts Cu's and Ag's filled d levels too high, so such a compound's gap is typically 0.6 to 1.1 eV too narrow, and can close.", "With spin–orbit coupling a gap in r²SCAN+rVV10 is usually too narrow, unless the bands are inverted, so it needn't be nearer the real one than the gap without."], "caution": "Some of these results are doubtful; see the notes after them.", "structure": {"cell": {"a": 7.191, "b": 12.532, "c": 7.208, "beta": 108.97}, "sites": [["Cu", "4a", 0, 0.0851, 0], ["Cu", "4a", 0.0127, 0.2534, 0.5045], ["Si", "4a", 0.0219, 0.415, 0.0201], ["Te", "4a", 0.3799, 0.084, 0.1345], ["Te", "4a", 0.3858, 0.2481, 0.6329], ["Te", "4a", 0.391, 0.4151, 0.1265]], "relaxed_in": "r²SCAN+rVV10", "starting_structure": "a calculated one from the Materials Project"}, "values": {"r²SCAN_gap_without_the_coupling_eV": 0.41, "r²SCAN_gap_with_the_coupling_eV": 0.26, "valence_top_at": "near k = (0.02, 0, 0)", "conduction_bottom_at": "near k = (0.34, 0.99, −0.35)", "valence_split_off_energy_eV": 0.49, "valence_spin_splitting_meV": 16, "valence_spin_splitting_coefficient_α_eV_Å": 0.49, "conduction_spin_splitting_meV": 66}, "ground_state": {"method": "r²SCAN+rVV10", "program": "dft", "energy_above_hull_meV_per_atom": 21, "magnetic_order": "none"}, "notes_on_the_results": {"notes": ["In so narrow a gap the coupling may have inverted the bands, which this calculation doesn't check.", "r²SCAN's gap with the coupling, 0.26 eV, is well under HSE06's with spin–orbit coupling, 0.67, which can make the spin splittings many times too large.", "Without the coupling, the valence edge at Γ has three levels within 148 meV. With it, the second pair of levels there lies 102 meV lower than the first, and the third 551 meV lower. That fits one threefold level which the crystal field has split, with a split-off energy of 488 meV, though the levels' orbitals weren't examined.", "Without the coupling, the conduction edge isn't a threefold level that lies clear of the other bands, so it gets no split-off energy.", "Spins at the valence edge: the band's two branches lie 16 meV apart. The edge lies 0.019 Å⁻¹ from Γ, where time reversal makes them meet, and 4.4 meV higher than the band there. Near Γ they part by 2αk, with a linear coefficient α of 0.49 eV Å roughly along [3 0 1], 0.45 along [0 1 0], and next to nothing at right angles to both. The spins circle round the point at right angles to k, in Rashba's pattern. Their component along any one axis makes up at most 56% of their squared length, with each direction of k weighted by its splitting squared. Rashba's pattern makes up 99% of the spins' squared length, with the same weights.", "Spins at the conduction edge: the band's two branches lie 66 meV apart. The edge is a valley away from the k-points at which time reversal makes them meet, so it has no linear coefficient. Of such points the band comes nearest to the edge at the zone-boundary point k = (0, 1, 0), 86 meV higher, near which its branches part by 2αk, with α of 0.52 eV Å across [1 0 3] and next to nothing along it.", "The remaining notes are on the crystal's structure and ground state.", "Only estimates put some other structures of this formula higher, so one may still be lower. They rest on stored DFT results in the DFT code's r²SCAN, shifted by a fit to the scale of the DFT code's r²SCAN+rVV10. Only the shift depends on structures that a learned potential relaxed."]}, "run_times": {"this_property": ["r²SCAN single point (12 atoms, 36 k-points): 15 s on 4 vCPUs (Intel Xeon 6975P-C).", "r²SCAN single point (12 atoms, 135 k-points): 18 s on 16 vCPUs (AMD EPYC).", "r²SCAN single point with band energies (12 atoms, 80 k-points, bands at 146 k-points): 3 s on one H100 GPU.", "r²SCAN single point with band energies (12 atoms, 80 k-points, bands at 37 k-points): 42 s on 4 vCPUs (Intel Xeon Platinum 8488C).", "r²SCAN single point with band energies (12 atoms, 80 k-points, bands at 15 k-points): 9 s on 16 vCPUs (AMD EPYC).", "r²SCAN+SOC single point with band energies (12 atoms, 60 k-points, with a search for the band edges over many further k-points): 91 s on 16 vCPUs (AMD EPYC).", "Together these used 35 vCPU-minutes and 3 s of an H100."]}}